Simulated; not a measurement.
{"formula": "CsI", "space_group": "Pm-3m", "property": "the elastic constants, and the bulk, shear and Young's moduli", "method": {"name": "small strains, starting from the crystal as relaxed in PBEsol", "program": "our DFT code", "run_in": "PBEsol", "as_run": ["Our DFT code strained the relaxed crystal, in PBEsol."], "in_general": "The cell is strained slightly along each independent direction, its atoms are relaxed, and the elastic constants are read from the stresses, in the ground state's own method and magnetic order. The moduli are Hill's means for a dense polycrystal at 0 K. They say how a perfect crystal gives at first, and nothing of when it yields or breaks. Our DFT code, VASP or ABINIT gives the forces and stresses, and our own scripts fit the constants to them. Outside our DFT code they also relax the atoms, and they correct VASP's stress for its cutoff."}, "notes": ["Our DFT code strained the relaxed crystal, in PBEsol."], "values": {"bulk_modulus_in_GPa": 13, "shear_modulus_in_GPa": 8, "Young's_modulus_in_GPa": 20}, "structure": {"cell": {"a": 4.507}, "sites": [["Cs", "1a", 0, 0, 0], ["I", "1b", 0.5, 0.5, 0.5]], "relaxed_in": "PBEsol", "starting_structure": "a measured one from the Crystallography Open Database"}, "notes_on_the_results": {"notes": ["Elastic constants in GPa (atoms relaxed under strains of about 1%): C₁₁ = 24.9, C₁₂ = 6.8, C₄₄ = 7.2.", "A polycrystal, by Hill's mean: bulk modulus 12.8 GPa, shear modulus 7.9 GPa, Young's modulus 19.7 GPa, Poisson's ratio 0.24."]}, "run_times": {"this_calculation": ["Our DFT code, PBEsol relaxation in a fixed cell for the elastic constants, 2 runs (2 atoms, 256 k-points, 1 step): 2 s each on 4 vCPUs (Intel Xeon)."]}}